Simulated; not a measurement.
{"formula": "Ba2MgZn4Ga3", "space_group": "P-4m2", "property": "relaxed structure and formation energy", "method": {"name": "r²SCAN", "program": "dft", "known_error": "On alloys and other crystals with few anions or none in our tests, it missed measured formation enthalpies by 0.05 eV per atom and volumes by 1.5% on average. Its competing phases and elements may have used any of our builds. Put on one zero, their energies agreed within 0.13 meV per atom in nine of ten, but about one magnetic run in fifty ended in another state."}, "notes": ["A learned potential took the relaxation's first steps, and DFT finished it. No distortion of lower symmetry was looked for, except any that an order of spins or orbitals brings, so the crystal may be unstable against one.", "The hull is built from a list of measured and predicted phases of these elements, in the same method. Most of those were relaxed by a learned potential and then loosely by DFT, which in a few left the potential's cell as it was.", "The states at the Fermi level are averaged over about 0.1 eV.", "A label such as Zn1 counts that element's sites, in the structure's order.", "Our list of phases has no other structure of this formula, so none was compared."], "caution": "Some of these results are doubtful; see the notes after them.", "values": {"formation_energy_eV_per_atom": -0.326, "energy_above_hull_meV_per_atom": 53, "cohesive_energy_eV_per_atom": 2.35, "band_gap_eV": 0.0, "states_at_fermi_level_per_eV_per_atom": 0.44, "unenhanced_sommerfeld_coefficient_mJ_per_K2_per_mol_of_atoms": 1.03, "density_g_per_cm3": 5.64, "volume_Å3_per_atom": 22.66, "magnetic_order": "ferromagnetic", "kind_of_order_is_decided_in_this_method": false, "net_moment_μB_per_formula_unit": 0.47, "dimensions_of_bonding": 3, "is_polar": false, "nearest_neighbours_Å": {"Zn–Ga": 2.64, "Mg–Zn": 2.72, "Ba–Ga": 3.45}, "neighbours": {"Ba": "6 Ga (4 at 3.45 and 2 at 3.66 Å), 8 Zn (4 at 3.48 and 4 at 3.50 Å) and 2 Mg at 3.66 Å", "Mg": "4 Zn at 2.72 Å, 4 Ga at 3.19 Å and 4 Ba at 3.66 Å [distorted cuboctahedron]", "Zn1 and Zn2": "4 Ga at 2.64 Å, 4 Zn at 3.19 Å and 4 Ba at 3.50 Å", "Zn3": "3 Ga (1 at 2.67 and 2 at 2.72 Å), 2 Mg at 2.72 Å and 4 Ba at 3.48 Å", "Ga1": "4 Zn at 2.72 Å, 4 Mg at 3.19 Å and 4 Ba at 3.66 Å [distorted cuboctahedron]", "Ga2": "5 Zn (4 at 2.64 and 1 at 2.67 Å) and 4 Ba at 3.45 Å"}, "lowest_mixture_of_other_formulas": [{"formula": "BaGa2", "space_group": "P6/mmm", "share_of_atoms": 0.45, "formation_energy_eV_per_atom": -0.577, "structure_is_from": "the Materials Project"}, {"formula": "BaMg4Zn9", "space_group": "I4/mcm", "share_of_atoms": 0.35, "formation_energy_eV_per_atom": -0.204, "structure_is_by_analogy": true}, {"formula": "BaZn5", "space_group": "Cmcm", "share_of_atoms": 0.113, "formation_energy_eV_per_atom": -0.26, "structure_is_from": "the Materials Project"}, {"formula": "BaZn13", "space_group": "Fm-3c", "share_of_atoms": 0.087, "formation_energy_eV_per_atom": -0.216, "structure_is_from": "the Materials Project"}], "energy_above_that_mixture_meV_per_atom": 53}, "structure": {"cell": {"a": 4.518, "c": 11.101}, "sites": [["Ba", "2g", 0, 0.5, 0.2595], ["Mg", "1a", 0, 0, 0], ["Zn", "1c", 0.5, 0.5, 0.5], ["Zn", "1d", 0, 0, 0.5], ["Zn", "2g", 0, 0.5, 0.8641], ["Ga", "1b", 0.5, 0.5, 0], ["Ga", "2g", 0, 0.5, 0.6233]], "relaxed_in": "r²SCAN", "before_relaxation": {"source": "a calculated one from the Alexandria database", "space_group": "P-4m2", "cell": {"a": 4.54, "c": 11.37}, "sites": [["Ba", "2g", 0, 0.5, 0.26], ["Mg", "1a", 0, 0, 0], ["Zn", "1c", 0.5, 0.5, 0.5], ["Zn", "1d", 0, 0, 0.5], ["Zn", "2g", 0, 0.5, 0.8628], ["Ga", "1b", 0.5, 0.5, 0], ["Ga", "2g", 0, 0.5, 0.6235]]}}, "notes_on_the_results": {"notes": ["The formation energy is relative to bcc Ba, hcp Mg, hcp Zn and α-Ga.", "The magnetic order is undecided, since no order with opposed spins was tried. DFT often gives a metal weak moments that the real one lacks, so this one's may not be real."]}, "run_times": {"relaxation_and_ground_state": ["The learned potential PET-MAD, first guess at the structure, which DFT may not use (10 atoms): 14 s on 4 vCPUs (AMD EPYC).", "r²SCAN single point, 5 runs (10 atoms): from 13 s (144 k-points, light settings) to 25 s (144 k-points, spin-polarised, light settings) on 4 vCPUs (AMD EPYC), summing to 97 s.", "r²SCAN single point (10 atoms, 384 k-points, spin-polarised): 19 s on 16 vCPUs (AMD EPYC).", "r²SCAN relaxation (10 atoms, 192 k-points, spin-polarised, 5 steps): 15 s on 16 vCPUs (AMD EPYC).", "r²SCAN single point with band energies (10 atoms, 384 k-points, bands at 121 k-points, spin-polarised): 32 s on 16 vCPUs (AMD EPYC).", "Together these used 25 vCPU-minutes."]}}